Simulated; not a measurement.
{"formula": "K5PaF9", "space_group": "Cmc2_1", "property": "magnetic ordering temperature, exchange couplings and magnons", "method": {"name": "r²SCAN fit to collinear orders' energies, with a classical Monte Carlo", "program": "The DFT code and UppASD 6.0.2", "known_error": "Our tests had too few crystals with such spins to give its error."}, "notes": ["These values belong to the calculated collinear order, which may well not be the real one, and another order would have others.", "The couplings are from the energies of collinear orders, with the relaxed crystal held. 12 runs were made, in cells of up to 60 atoms. The k-meshes have 12 to 27 points.", "The remaining notes are on the crystal's structure and ground state.", "Few compounds of Pa have been made, so a missing competing phase is likelier than usual.", "A partly filled 5f shell has several states in r²SCAN, and a calculation can end in one that is up to 0.1 eV per atom above the lowest, with another gap and another ranking of the magnetic orders.", "r²SCAN puts the filled 5f levels of protactinium too high and the empty ones too low, so the real gap may be much wider than r²SCAN's, as it was by 1.5 to 2 eV in our tests of three dioxides.", "With spin–orbit coupling a gap in r²SCAN is usually too narrow, so it needn't be nearer the real one than the gap without.", "r²SCAN can choose the wrong magnetic order, or give one to a crystal that really has none."], "caution": "Some of these results are doubtful; see the notes after them.", "values": {"curie_temperature_K": null}, "structure": {"cell": {"a": 7.843, "b": 12.7, "c": 10.479}, "sites": [["K", "4a", 0, 0.0761, 0], ["K", "8b", 0.241, 0.141, 0.344], ["K", "8b", 0.2514, 0.1019, 0.6915], ["Pa", "4a", 0, 0.3381, 0.544], ["F", "4a", 0, 0.0204, 0.2528], ["F", "4a", 0, 0.1509, 0.5172], ["F", "4a", 0, 0.2485, 0.7466], ["F", "4a", 0, 0.3021, 0.3323], ["F", "4a", 0, 0.4549, 0.708], ["F", "8b", 0.1805, 0.4719, 0.4748], ["F", "8b", 0.2264, 0.2183, 0.0661]], "relaxed_in": "r²SCAN", "starting_structure": "a guess, made by putting other elements into another crystal's structure, and relaxing or resizing it with learned potentials"}, "ground_state": {"method": "r²SCAN", "program": "dft", "energy_above_hull_meV_per_atom": 0, "magnetic_order": "ferromagnetic", "kind_of_order_is_decided_in_this_method": false}, "notes_on_the_results": {"notes": ["Because of the f moments of Pa, none of the figures below is given as a value.", "They are fitted to E = −Σ J e·e over pairs of unit vectors, so a positive J favours parallel spins. There are 4 couplings, out to 7.8 Å, which take in those of longer bonds. The fit misses the energies by 0.00 meV per spin, where those energies span 0.00 meV per spin. The spins are Pa 1.0 μB, by the orders' net moments. Spin–orbit coupling is left out, and the functional describes the f moments of Pa badly, so what follows may be far from the truth.", "No coupling reaches 0.01 meV, so its spins are as good as free, and there are no values.", "The remaining notes are on the crystal's structure and ground state.", "The ground state's moments on protactinium are the spins alone, without the orbital moments that spin–orbit coupling brings. The real moments on protactinium, and their order, may be quite different, or they may vanish.", "The magnetic order is undecided, since the lowest states are too close to rank with confidence."]}, "run_times": {"this_property": ["r²SCAN single point, 12 runs (spin-polarised): from 21 s to 63 s (both of those: 60 atoms, 12 k-points) on 16 vCPUs (Intel Xeon), summing to 7.2 min."]}}